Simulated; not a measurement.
{"formula": "BaHfF6", "space_group": "Cmme", "property": "band gap", "method": {"name": "HSE06, without phonons or spin–orbit coupling, but for the values that name the coupling", "program": "dft"}, "notes": ["The change that spin–orbit coupling makes to the gap is from HSE06 made self-consistent with it.", "Coordinates of k are in the reciprocal axes of the conventional cell."], "values": {"band_gap_eV": 9.53, "gap_type": "indirect", "valence_top_at": "Γ", "conduction_bottom_at": "zone-boundary point k = (0, 1, 0)", "least_direct_gap_eV": 9.58, "least_direct_gap_at": "zone-boundary point k = (0, 1, 0)", "band_gap_with_spin_orbit_eV": 9.44, "least_direct_gap_with_spin_orbit_eV": 9.51}, "structure": {"cell": {"a": 7.578, "b": 11.487, "c": 5.459}, "sites": [["Ba", "4g", 0, 0.25, 0.4375], ["Hf", "4a", 0.25, 0, 0], ["F", "8m", 0, 0.0656, 0.1571], ["F", "16o", 0.1922, 0.1259, 0.7525]], "relaxed_in": "r²SCAN", "starting_structure": "a calculated one from the Materials Project"}, "ground_state": {"method": "r²SCAN", "program": "dft", "energy_above_hull_meV_per_atom": 9, "band_gap_eV": 8.05, "band_gap_with_spin_orbit_eV": 7.92, "magnetic_order": "none"}, "notes_on_the_results": {"notes": ["The remaining notes are on the crystal's structure and ground state.", "The crystal lies 9 meV per atom above another structure of this formula, one built by analogy with a form of BaZrF₆, in space group P2_1/c."], "on_the_method": {"known_error": "In our tests on 19 halides to which it gave over 6 eV, HSE06 was 2 eV narrower than the measured gap on average."}}, "run_times": {"this_property": ["HSE06 single point with band energies, 2 runs (16 atoms): 11 s (3×3×3 k-mesh, bands at 1 k-point) and 26 s (36 k-points, bands at 6 k-points) on 16 vCPUs.", "HSE06+SOC single point with band energies (16 atoms, 3×3×3 k-mesh, bands at 1 k-point): 74 s on 32 vCPUs (AMD EPYC).", "Together these used 49 vCPU-minutes."]}}